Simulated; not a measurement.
{"formula": "Ga3AlP4", "space_group": "P-43m", "property": "a dopant's or impurity's charge states, levels and formation energy", "of": {"defect": "Gd on Al's site"}, "series": ["Guests on Al's site in Ga3AlP4 (P-43m)", "Gd on Al's site in different crystals"], "results": {"r²SCAN": {"method": {"name": "r²SCAN supercell at one k-point, searched from several starting structures in PBEsol, corrected for its size, and set against HSE06's band edges, with the energies of the states that are stable or nearly so from a larger supercell of 96 atoms, with the 4f electrons of Gd held in the core, as many as Gd³⁺ has", "program": "VASP 6.6.1 for the supercells and the alignment of the band edges, and our DFT code for the host's permittivities, gap in HSE06 and competing phases, with our own scripts for the search, the relaxations and the size correction", "known_error": "As it's run here, against 16 measured levels of s and p elements on a site (12 in Si or Ge), this method was 0.09 eV off on average, or 7% of the gap (34% at worst), where guessing mid-gap is 31% off. That passed our mark. It gave no value for 2 more. The tests of the method as it's run here weren't blind: the calculation, and our rules for which values count, were refined after results on those cases had been seen, though nothing was fitted to them. Any level at which the 4f shell of Gd gains or loses an electron is missing, and so is any charge that needs one. Formation energies were checked only for 8 interstitial 3d metals in Si, and were 0.43 eV (16%) from measured ones on average, and mostly too low.", "formation_energies": "They are VASP's, all raised by 0.06 eV, which is our DFT code's difference from it on single points at a charge of 0, each with its own elements. That is because VASP's PAW files here are lighter."}, "values": {"host_band_gap_in_HSE06_eV": 2.29, "stable_charges": [0], "transition_levels": [], "formation_energy_with_fermi_level_at_valence_band_top_eV": {"+1": 2.89, "0": 2.67, "-1": 5.23, "-2": 7.98}, "formation_energy_with_fermi_level_in_mid_gap_eV": 2.67, "growth_for_these_energies": {"favours_the_defect": "most", "chemical_potentials_from_elements_at_0_K_eV": {"Gd": -3.63, "Al": -1.43}, "in_equilibrium_with": ["solid AlP from the Materials Project", "solid GdP from the Materials Project"]}}, "bader_charges": {"method": "Bader's partition of r²SCAN's density in our DFT code, on VASP's structures and spins, in units of e. They are usually much smaller than formal charges.", "by_the_cell's_charge": {"0": {"guest": 1.7, "atom_that_it_replaces": 2.21, "nearest_neighbours": [{"element": "P", "count": 4, "mean_charge": -1.12, "in_the_perfect_crystal": -1.24}]}}}, "second_code": {"method": "Our DFT code repeated the stable states in r²SCAN as single points on VASP's structures and spins, with its own PAW files and its own energies of the elements. It then searched each for a lower electronic state, with the spin free and the atoms held. The structures, the band edges, any change in a larger supercell and any hydrogen-like estimate are taken from the first calculation, so those aren't checked.", "formation_energy_from_the_elements_in_mid_gap": {"VASP_eV": 0.42, "dft_eV": 0.48, "difference_as_percent": 13.3}, "search_by_charge": {"0": "It found no state more than 0.05 eV lower."}}}, "HSE06": {"method": {"name": "HSE06 supercell at one k-point, with the atoms relaxed from where r²SCAN left them after a search in PBEsol, and corrected for its size, with r²SCAN's changes of energy in a larger supercell of 96 atoms, with the 4f electrons of Gd held in the core, as many as Gd³⁺ has", "program": "Our DFT code, after the semilocal runs in VASP 6.6.1, with our own scripts for the search, the relaxations and the size correction", "known_error": "As it's run here, against 18 measured levels of s and p elements on a site (13 in Si or Ge), this method was 0.08 eV off on average, or 9% of the gap (36% at worst), and mostly too high, where guessing mid-gap is 32% off. That passed our mark. The tests of the method as it's run here weren't blind: the calculation, and our rules for which values count, were refined after results on those cases had been seen, though nothing was fitted to them. Any level at which the 4f shell of Gd gains or loses an electron is missing, and so is any charge that needs one."}, "values": {"host_band_gap_eV": 2.29, "stable_charges": [0], "transition_levels": []}}, "DD-RSH-CAM": {"method": {"name": "DD-RSH-CAM supercell at one k-point, with the atoms relaxed from where r²SCAN left them after a search in PBEsol, and corrected for its size, with r²SCAN's changes of energy in a larger supercell of 96 atoms, with the 4f electrons of Gd held in the core, as many as Gd³⁺ has", "program": "Our DFT code, after the semilocal runs in VASP 6.6.1, with our own scripts for the search, the relaxations and the size correction", "known_error": "As it's run here, against 16 measured levels of s and p elements on a site (13 in Si or Ge), this method was 0.10 eV off on average, or 10% of the gap (42% at worst), and mostly too high, where guessing mid-gap is 31% off. That passed our mark. It gave no value for 2 more. The tests of the method as it's run here weren't blind: the calculation, and our rules for which values count, were refined after results on those cases had been seen, though nothing was fitted to them. Any level at which the 4f shell of Gd gains or loses an electron is missing, and so is any charge that needs one."}, "values": {"host_band_gap_eV": 2.38, "stable_charges": [0], "transition_levels": []}}}, "agreement": "The functionals r²SCAN, HSE06 and DD-RSH-CAM agree that this defect stays neutral, with no donor or acceptor level. These results aren't independent: the hybrids start from r²SCAN's structures and spins, or from each other's, and try no other charge, and r²SCAN takes HSE06's band edges.", "formation_energy_from_the_elements_in_mid_gap": {"about": "The guest comes from its element at 0 K, and any atom that it replaces returns to its own, so no compound limits their chemical potentials. The Fermi level is in the middle of HSE06's gap, and each method has its own lowest charge there. The elements have r²SCAN's structures and magnetic orders in each method, but for weak moments and moves worth under 0.05 eV, and any change that r²SCAN found in a larger supercell is added in each. Unless it's noted otherwise, the r²SCAN and rev-vdW-DF2 values are VASP's, shifted by our DFT code's difference from it on single points in r²SCAN. The HSE06 value comes from the same code and supercells as its levels, with no dispersion forces. The rev-vdW-DF2 value comes from single points in VASP on r²SCAN's structures and spins, at each charge within 0.5 eV of the lowest in r²SCAN. HSE06's and rev-vdW-DF2's formation energies haven't been checked against measurements. The 4f electrons of Gd are held in the core, in the metal too, which may move all these values alike by some tenths of an eV.", "r²SCAN": {"program": "VASP, shifted towards our DFT code", "charge": 0, "energy_eV": 0.48}, "HSE06": {"program": "our DFT code", "charge": 0, "energy_eV": 0.53, "by_charge_with_fermi_level_at_valence_band_top_eV": {"0": 0.53}}, "rev-vdW-DF2": {"program": "VASP, shifted towards our DFT code", "charge": 0, "energy_eV": 0.8}, "agreement": {"on_the_sign": "they agree", "spread_eV": 0.32, "spread_as_percent_of_the_mean_size": 53}}, "explaining_quantities": {"about": "These are for the first supercell, and the charges that came out stable, except those whose energy is only an estimate. Each functional relaxes from the last one's structure, and stops once it's predicted to gain under 8 meV more (16 in r²SCAN, after its first step), so distances may be a few hundredths of an Å off its own minimum, or still the last one's. One k-point can split bonds that should be equal, by as much as 6% for a soft centre in a narrow gap, and so a splitting of that size doesn't show a real distortion. A guest's move off its site may be false too. Orbitals are Kohn–Sham ones at the supercell's one k-point, which misses the band edges, and count from that functional's own valence-band top with no correction for the cell's charge, so they aren't transition levels. The nearest atoms needn't all be bonded.", "host_band_edges_on_r²SCAN's_structure_with_the_mean_potentials_aligned": {"r²SCAN": {"valence_band_top_eV": 0.0, "conduction_band_bottom_eV": 1.89}, "HSE06": {"valence_band_top_eV": -0.26, "conduction_band_bottom_eV": 2.03}}, "host_static_permittivity_in_r²SCAN_principal_values": [10.9, 10.9, 10.9], "r²SCAN": {"moments_and_shares": "within VASP's atomic spheres", "nearest_atoms_of_the_replaced_atom_Å": {"P": [2.36, 2.36, 2.36, 2.36]}, "by_charge": {"0": {"no_atom_moved_in_this_functional": true, "nearest_atoms_Å": {"P": [2.64, 2.64, 2.65, 2.65]}, "guest_off_its_site_Å": 0.05, "largest_move_of_a_host_atom_Å": 0.31, "the_cell's_moment_μB": 0, "highest_filled_orbital": {"eV": -0.43, "percent_on_the_guest": 19}, "lowest_empty_orbital": {"eV": 2.04, "percent_on_the_guest": 21}}}}, "HSE06": {"moments_and_shares": "Hirshfeld's and Voronoi's, in our DFT code", "nearest_atoms_of_the_replaced_atom_Å": {"P": [2.36, 2.36, 2.36, 2.36]}, "by_charge": {"0": {"nearest_atoms_Å": {"P": [2.66, 2.66, 2.66, 2.67]}, "guest_off_its_site_Å": 0.04, "largest_move_of_a_host_atom_Å": 0.32, "the_cell's_moment_μB": 0, "highest_filled_orbital": {"eV": -0.49, "percent_on_the_guest": 7}, "lowest_empty_orbital": {"eV": 2.48, "percent_on_the_guest": 8}}}}, "DD-RSH-CAM": {"moments_and_shares": "Hirshfeld's and Voronoi's, in our DFT code", "nearest_atoms_of_the_replaced_atom_Å": {"P": [2.35, 2.35, 2.35, 2.35]}, "by_charge": {"0": {"nearest_atoms_Å": {"P": [2.65, 2.65, 2.66, 2.66]}, "guest_off_its_site_Å": 0.04, "largest_move_of_a_host_atom_Å": 0.32, "the_cell's_moment_μB": 0, "highest_filled_orbital": {"eV": -0.48, "percent_on_the_guest": 7}, "lowest_empty_orbital": {"eV": 2.61, "percent_on_the_guest": 7}}}}}, "structure": {"host": {"relaxed_in": "r²SCAN", "relaxed_by": "our DFT code", "cell": {"a": 5.459}, "sites": [["Ga", "3c", 0, 0.5, 0.5], ["Al", "1a", 0, 0, 0], ["P", "4e", 0.25, 0.25, 0.25]], "starting_structure": "an ordered model of a disordered alloy, made by putting other elements into a structure from the Materials Project or the Crystallography Open Database and relaxing it with the learned potential PET-OMat"}, "defect_in_r²SCAN": {"supercell_vectors_Å": [[-5.459, -5.459, 5.459], [-5.459, 5.459, 5.459], [-5.459, 0.0, -10.919]], "the_16_nearest_atoms_from_the_guest_by_charge_Å": {"0": [["P", 1.54, 1.5, 1.53], ["P", -1.53, 1.49, -1.55], ["P", -1.5, -1.59, 1.5], ["P", 1.5, -1.58, -1.51], ["Ga", -2.77, -0.07, 2.74], ["Ga", 0.01, 2.74, 2.77], ["Ga", -2.78, 2.74, -0.02], ["Ga", 2.77, -0.06, -2.76], ["Ga", 2.79, 2.74, -0.01], ["Ga", 0.0, 2.74, -2.8], ["Ga", 2.78, -0.05, 2.77], ["Ga", -2.78, -0.05, -2.8], ["Ga", 0.01, -2.84, 2.77], ["Ga", 2.78, -2.84, -0.02], ["Ga", -2.77, -2.84, -0.01], ["Ga", 0.0, -2.84, -2.8]]}}}, "notes": {"on all the methods": ["Charges from +2 to −4 were calculated, in a supercell of 48 atoms whose images lie 9.5 Å apart. There, at one mean-value k-point, away from Γ, VASP relaxed 51 defect structures with PBEsol, and then, with r²SCAN, the best at each charge that the defect held. A relaxation stops, often at its first step in the second functional, once it is predicted to gain under 4 meV more in the first or 8 meV in the second (16 after its first step), and that gain is counted. One that runs out of steps may have up to 50 meV left. The size correction (after Kumagai and Oba) uses a static permittivity of 10.9. Of the structures in PBEsol, 20 began from random distortions, at charges of +1, 0 and −1. Where PBEsol left other forms near the best there, the lowest few were relaxed in r²SCAN too. Last, five in PBEsol began from the best structure of a nearby charge. That stage found no clearly lower state that is counted.", "The 4f electrons of Gd are held in the core, so any band edge, level or trapping that they would bring is left out.", "An electron that might trap itself beside it wasn't sought.", "Only the nearest neighbours are listed, so longer bonds may be left out.", "Every value leaves out spin–orbit coupling, which in r²SCAN narrows the host's gap by 0.02 eV (1%).", "The host was relaxed with its symmetry kept. On a coarser k-mesh that both codes took, VASP's gap with the supercell's PAW files differs from our DFT code's in HSE06 by +0.000 eV (+0.0%), and in DD-RSH-CAM by +0.007 eV (+0.3%).", "DD-RSH-CAM's share of exact exchange comes from the electronic permittivity in r²SCAN, and wasn't made self-consistent. Fitted to the screening in the random-phase approximation on r²SCAN's bands, its inverse range is 1.25 Å⁻¹.", "The search can still miss a lower structure. In 91 settled defects of a random sample, twelve further random starting structures at each charge that they held lowered the least energy at some Fermi level by over 0.1 eV in 11, in r²SCAN's first supercell. The median of those falls was 0.4 eV (17% of the gap), and the largest 1.9 eV. Counting unstable charges too, 27 of 424 states fell by over 0.1 eV. This record's values include no such further random structures.", "To scale any error here, 0.1 eV is 4.4% of this crystal's gap in HSE06. The tests and other runs of ours that the methods' notes cite mostly used earlier builds of the programs."], "on r²SCAN": ["Aligned by the mean electrostatic potential, HSE06's valence-band top lies 0.26 eV below r²SCAN's, and its conduction-band bottom 0.14 eV above r²SCAN's, whose gap is 1.89 eV with the supercell's settings. Unless it is said below, a deep level stays put while those edges move, so its depth changes by that edge's shift.", "With r²SCAN, VASP also relaxed the states that are stable or nearly so in a larger supercell, of 96 atoms whose images lie 13.4 Å apart, and corrected them likewise. That changed their energies by +0.07 eV at 0 and +0.10 eV at −1. One more state was run in that cell, but at a charge of +1, a carrier that was held in the first cell didn't stay localised there by our test, which can be too strict, so its energy is less sure. The results include those changes, while the structures are the first cell's. Any other charge takes the change of the nearest one that was repeated. Counting from the valence-band top, the first cell alone gave no level in the gap.", "The defect is neutral at every Fermi level, with no level in the gap. No positive state was found to be stable in the gap (though the crossing (+1/0) lies only 0.22 eV inside the valence band). No negative state was found to be stable in the gap (though the crossing (0/−1) lies only 0.27 eV inside the conduction band).", "At a charge of 0, it has 4 P at 2.65 Å, where Al had 4 P at 2.36 Å.", "These energies put the crystal 3 meV per atom above its competing phases of other formulas, which is within the functional's error, so it is taken as level with them, which narrows the chemical potentials' range or fixes them.", "These numbers aren't settled, and are only for information. With the Fermi level at the valence-band top, the formation energy came out at 3.94 eV at a charge of +2.", "With the Fermi level at the valence-band top, the formation energy is 14.16 eV at a charge of −4. By these runs that charge is never stable, and in a larger cell the defect may not keep it.", "The supercell's shape and volume were held, and the strain around this Gd reaches its images, so the formation energies may be too high or too low.", "At a charge of −1 and −2, where it isn't stable, the last carriers may be the band's own, which only so small a cell holds near the defect.", "The chemical potentials rest on energies at 0 K in r²SCAN, by our DFT code, of the elements, the host and any competing phases, each relaxed within its symmetry and searched for lower magnetic states in small cells. Those phases were picked from lists of known and predicted crystals by earlier calculations and learned potentials' estimates, so one may have been missed. Unmeasured cells that seem to be only the host with a little of the guest weren't counted.", "The formation energy depends only on the difference between the two chemical potentials, and other pairs may give the same.", "In our DFT code's runs too the 4f electrons of Gd were held in the core, which can put a potential that is counted from the metal some tenths of an eV off."], "on HSE06": ["Our DFT code then relaxed the perfect cell and six of the defect's structures in HSE06, on the same lattice. The perfect cell's atoms hardly moved. The valence-band top and the gap of 2.29 eV are HSE06's by our DFT code for the crystal's own cell, whose atoms were relaxed likewise, but on a k-mesh and with its symmetry kept. That hardly changed the gap.", "At each structure's end our DFT code searched for a lower electronic state, with the net spin free. The atoms were held in that search, so it can miss a state that is lower only once they have moved. At a charge of +2 the state that counts is that search's, with opposed moments and no net spin, and lies 0.04 eV below the state with no net spin from which the search began, which is part of its gain on relaxing.", "With r²SCAN, VASP also relaxed the states that are stable or nearly so in a larger supercell, of 96 atoms whose images lie 13.4 Å apart, and corrected them likewise. That changed their energies by +0.07 eV at 0 and +0.10 eV at −1. One more state was run in that cell, but at a charge of +1, a carrier that was held in the first cell didn't stay localised there by our test, which can be too strict, so its energy is less sure. HSE06 wasn't run in that cell, and its energies at those charges are given the same changes. Any other charge takes the change of the nearest one that was repeated.", "The defect is neutral at every Fermi level, with no level found in the gap. No positive state was found to be stable in the gap (though the crossing (+1/0) lies only 0.35 eV inside the valence band). No negative state was found to be stable in the gap (though the crossing (0/−1) lies only 0.20 eV inside the conduction band).", "Counting from the valence-band top, the study from r²SCAN's energies, in the same gap, has no level in the gap.", "At a charge of 0, it has 4 P at 2.66 Å, where Al had 4 P at 2.36 Å.", "In HSE06 some of the charge is in a band at a charge of −2 and −4, so those are left out.", "The defect's own relaxation in HSE06 gained 0.05 eV at +2, 0.01 eV at +1, 0.00 eV at 0 and 0.00 eV at −1."], "on DD-RSH-CAM": ["Our DFT code then relaxed the perfect cell and six of the defect's structures in DD-RSH-CAM, on the same lattice. The perfect cell's atoms moved by up to 0.01 Å, which gained 0.01 eV, and the defect's structures were given the same moves beforehand. The valence-band top and the gap of 2.38 eV are DD-RSH-CAM's by our DFT code for the crystal's own cell, whose atoms were relaxed likewise, but on a k-mesh and with its symmetry kept. That widened the gap by 0.01 eV. DD-RSH-CAM's share of exact exchange falls from 100% at short range to 11% at long range, which is the inverse of the crystal's electronic permittivity, and is half way between at 0.4 Å.", "At each structure's end our DFT code searched for a lower electronic state, with the net spin free. The atoms were held in that search, so it can miss a state that is lower only once they have moved. For the states that count it found none more than 0.03 eV lower.", "With r²SCAN, VASP also relaxed the states that are stable or nearly so in a larger supercell, of 96 atoms whose images lie 13.4 Å apart, and corrected them likewise. That changed their energies by +0.07 eV at 0 and +0.10 eV at −1. One more state was run in that cell, but at a charge of +1, a carrier that was held in the first cell didn't stay localised there by our test, which can be too strict, so its energy is less sure. DD-RSH-CAM wasn't run in that cell, and its energies at those charges are given the same changes. Any other charge takes the change of the nearest one that was repeated.", "The defect is neutral at every Fermi level, with no level found in the gap. No positive state was found to be stable in the gap (though the crossing (+1/0) lies only 0.24 eV inside the valence band). No negative state was found to be stable in the gap (though the crossing (0/−1) lies only 0.15 eV inside the conduction band).", "Counting from the valence-band top, the study from r²SCAN's energies, in HSE06's gap of 2.3 eV, has no level in the gap.", "At a charge of 0, it has 4 P at 2.66 Å, where Al had 4 P at 2.35 Å.", "In DD-RSH-CAM some of the charge is in a band at a charge of −2 and −4, so those are left out.", "The defect's own relaxation in DD-RSH-CAM gained 0.02 eV at +2, 0.02 eV at +1, 0.01 eV at 0 and 0.01 eV at −1."]}, "run_times": ["HSE06 single point, with a search for lower states, in our DFT code (48 atoms): 141 s on 8 vCPUs (Intel Xeon).", "HSE06 relaxation, with a search for lower states, in our DFT code, 7 runs (48 atoms): 69 to 1,261 s each on 8 vCPUs (AMD EPYC, Intel Xeon).", "HSE06 band edges of the host in our DFT code, 2 runs (8 atoms): 10 s each on 16 vCPUs (AMD EPYC).", "HSE06 relaxation of the host's own cell in our DFT code (8 atoms): 9 s on 8 vCPUs (AMD EPYC).", "DD-RSH-CAM single point, with a search for lower states, in our DFT code (48 atoms): 514 s on 8 vCPUs (Intel Xeon).", "DD-RSH-CAM relaxation, with a search for lower states, in our DFT code, 7 runs (48 atoms): 118 to 930 s each on 8 vCPUs (AMD EPYC, Intel Xeon).", "DD-RSH-CAM band edges of the host in our DFT code, 2 runs (8 atoms): 17 to 19 s each on 16 vCPUs (Intel Xeon).", "DD-RSH-CAM relaxation of the host's own cell in our DFT code (8 atoms): 35 s on 8 vCPUs (Intel Xeon).", "HSE06 single point of a reference in our DFT code, 2 runs (1 to 2 atoms): 11 to 19 s each on 8 vCPUs (AMD EPYC).", "r²SCAN single point, with a search for lower states, in our DFT code, 2 runs (48 atoms): 33 to 39 s each on 8 vCPUs (AMD EPYC, Intel Xeon).", "r²SCAN single point of a reference in our DFT code, 2 runs (1 to 2 atoms): 3 to 4 s each on 8 vCPUs (AMD EPYC)."]}